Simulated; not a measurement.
{"formula": "MgSi(BO3)2", "space_group": "R-3", "property": "relaxed structure and formation energy", "method": {"name": "r²SCAN", "program": "dft", "known_error": "On oxides and halides in our tests, it missed measured formation enthalpies by 0.07 eV per atom and volumes by 1% on average. Its competing phases and elements may have used any of our builds. Put on one zero, their energies agreed within 0.13 meV per atom in nine of ten, but about one magnetic run in fifty ended in another state."}, "notes": ["A learned potential took the relaxation's first steps, and DFT finished it. No distortion of lower symmetry was looked for, except any that an order of spins or orbitals brings, so the crystal may be unstable against one.", "The hull is built from a list of measured and predicted phases of these elements, in the same method. Most of those were relaxed by a learned potential and then loosely by DFT, which in a few left the potential's cell as it was.", "Our list of phases has no other structure of this formula, so none was compared.", "The gap in r²SCAN is typically 20 to 30% too narrow, by our tests."], "structure": {"cell": {"a": 4.486, "c": 14.096}, "sites": [["Mg", "3a", 0, 0, 0], ["Si", "3b", 0, 0, 0.5], ["B", "6c", 0, 0, 0.2388], ["O", "18f", 0.0106, 0.3794, 0.9079]], "relaxed_in": "r²SCAN", "before_relaxation": {"source": "a calculated one from the Alexandria database", "space_group": "R-3", "cell": {"a": 4.531, "c": 14.281}, "sites": [["Mg", "3a", 0, 0, 0], ["Si", "3b", 0, 0, 0.5], ["B", "6c", 0, 0, 0.2382], ["O", "18f", 0.0112, 0.3806, 0.9077]]}}, "values": {"formation_energy_eV_per_atom": -2.778, "energy_above_hull_meV_per_atom": 61, "cohesive_energy_eV_per_atom": 6.36, "band_gap_eV": 6.69, "gap_is_direct": false, "least_direct_gap_eV": 6.93, "density_g_per_cm3": 3.45, "volume_Å3_per_atom": 8.19, "magnetic_order": "none", "dimensions_of_bonding": 3, "is_polar": false, "nearest_neighbours_Å": {"B–O": 1.38, "Si–O": 1.79, "Mg–O": 2.12}, "neighbours": {"Mg": "6 O at 2.12 Å [MgO₆ octahedron, angles 87 to 93°]", "Si": "6 O at 1.79 Å [SiO₆ octahedron]", "B": "3 O at 1.38 Å", "O": "1 B at 1.38 Å, 1 Si at 1.79 Å (B–O–Si 122°) and 1 Mg at 2.12 Å"}, "shortest_distances_of_other_pairs_Å": {"Mg–Si": 3.5}, "lowest_mixture_of_other_formulas": [{"formula": "MgB4O7", "space_group": "Pbca", "share_of_atoms": 0.4, "formation_energy_eV_per_atom": -2.694, "structure_is_from": "the Materials Project"}, {"formula": "SiO2", "space_group": "P3_221", "share_of_atoms": 0.3, "formation_energy_eV_per_atom": -3.021, "structure_is_from": "the Materials Project"}, {"formula": "Mg2B2O5", "space_group": "P2_1/c", "share_of_atoms": 0.3, "formation_energy_eV_per_atom": -2.85, "structure_is_from": "the Materials Project"}], "energy_above_that_mixture_meV_per_atom": 61}, "notes_on_the_results": {"notes": ["Through its 6 O, Mg shares corners with 6 Si and 6 B. Through its 6 O, Si shares corners with 6 Mg and 6 B. Through its 3 O, B shares corners with 3 Mg and 3 Si.", "The formation energy is relative to hcp Mg, diamond Si, α-rhombohedral B and O₂ molecules.", "No moments survive from a start with parallel spins.", "The band gap is indirect, from Γ to the zone-boundary point k = (0, 0, 1.5). The least direct gap lies at a point near k = (0.02, 0.01, 0.86). Here k is in the reciprocal axes of the conventional cell."]}, "run_times": {"relaxation_and_ground_state": ["The learned potential PET-MAD, first guess at the structure, which DFT may not use (10 atoms): 9 s on 4 vCPUs (AMD EPYC).", "r²SCAN single point, 2 runs (10 atoms): 6 s (100 k-points, spin-polarised) and 9 s (675 k-points) on 4 vCPUs (AMD EPYC).", "r²SCAN relaxation (10 atoms, 100 k-points, 6 steps): 8 s on 4 vCPUs (AMD EPYC).", "r²SCAN single point with band energies, 4 runs (10 atoms, 100 k-points): from 4 s (bands at 19 k-points) to 10 s (bands at 139 k-points) on 4 vCPUs (AMD EPYC), summing to 26 s.", "Together these used 3.9 vCPU-minutes."]}}